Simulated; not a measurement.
{"formula": "Ca2CuZn3", "space_group": "Fmmm", "property": "plasma frequency and Fermi velocity", "method": {"name": "r²SCAN", "program": "The DFT code and BoltzTraP2 26.3.1", "known_error": "In our tests on 28 metals, its plasma frequencies missed the measured ones by 13% in the median and were mostly too high, most of all in the magnets Fe and FeSn, at 1.7 and 2.6 times the measured."}, "notes": ["BoltzTraP2 interpolated the bands from 7406 irreducible k-points. The sums over the Fermi surface are at 300 K, without spin–orbit coupling. The plasma frequency is Drude's, unscreened. All electrons are taken to have one mean free path λ, which isn't calculated. Correlations that make electrons heavier are left out."], "values": {"plasma_frequency_eV": 5.82, "rms_fermi_velocity_1e5_m_per_s": 7.3, "resistivity_times_mean_free_path_1e-16_ohm_m2": 11.7, "lowest_plasma_frequency_eV": 5.48, "highest_plasma_frequency_eV": 6.05, "resistivity_times_mean_free_path_along_best_axis_1e-16_ohm_m2": 10.8, "resistivity_times_mean_free_path_along_worst_axis_1e-16_ohm_m2": 13.6}, "structure": {"cell": {"a": 7.772, "b": 8.69, "c": 15.018}, "sites": [["Ca", "8f", 0.25, 0.25, 0.25], ["Ca", "8g", 0.2468, 0, 0], ["Cu", "8i", 0, 0, 0.1665], ["Zn", "8i", 0, 0, 0.331], ["Zn", "16m", 0, 0.2467, 0.0847]], "relaxed_in": "r²SCAN", "starting_structure": "a calculated one from the Alexandria database"}, "ground_state": {"method": "r²SCAN", "program": "dft", "energy_above_hull_meV_per_atom": 39, "magnetic_order": "none"}, "notes_on_the_results": {"notes": ["The plasma frequency is 6.05 eV along c, 5.91 along b and 5.48 along a, with a root mean square of 5.82. On their own k-mesh, these sums have 0.51 states per eV and atom at the Fermi level.", "The resistivity times λ is 10.8 × 10⁻¹⁶ Ω m² along c, 11.0 along b and 13.6 along a, with a harmonic mean of 11.7."]}, "run_times": {"this_property": ["r²SCAN single point with band energies, 16 runs (12 atoms, 192 k-points): from 12 s (bands at 62 k-points) to 66 s (bands at 1,482 k-points) on 16 vCPUs (AMD EPYC), summing to 11 min.", "BoltzTraP2, band interpolation and Boltzmann transport, 5 runs (12 atoms, 8 bands): from 7 s (62 irreducible k-points) to 68 s (2,657 irreducible k-points) on 4 vCPUs (AMD EPYC), summing to 1.8 min.", "BoltzTraP2, band interpolation and Boltzmann transport (12 atoms, 8 bands, 7,406 irreducible k-points): 3.8 min on 32 vCPUs (AMD EPYC).", "Together these used 5.0 vCPU-hours."]}}